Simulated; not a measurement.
{"formula": "In2Se3", "space_group": "Imm2", "property": "band gap under pressure", "method": {"name": "r²SCAN+rVV10, from cells of slightly less and more volume with the shape and atoms relaxed, at 0 K", "program": "dft", "known_error": "In our tests of r²SCAN on nine mostly stiff crystals without moments, the gap's dE/d ln V was on average 1.0 eV from the measured one and its dE/dP 7 meV per GPa, though a soft crystal's error per GPa can be many times that."}, "caution": "Some of these results are doubtful; see the notes after them.", "values": {"gap_slope_with_pressure_meV_per_GPa": 8.4, "gap_slope_with_log_volume_eV": -0.24, "least_direct_gap_slope_with_log_volume_eV": 0.0, "hydrostatic_bulk_modulus_GPa": 28.8}, "measured": ["Measured on In2Se3 (beta' (monoclinic, layered), C2/m): bulk modulus 41.7 GPa (powder, synchrotron XRD in diamond anvil cell)."], "structure": {"cell": {"a": 4.084, "b": 12.31, "c": 5.777}, "sites": [["In", "4d", 0, 0.1584, 0], ["Se", "2a", 0, 0, 0.2767], ["Se", "4d", 0, 0.3473, 0.2102]], "relaxed_in": "r²SCAN+rVV10", "starting_structure": "a guess, made by putting other elements into another crystal's structure, and relaxing or resizing it with learned potentials"}, "ground_state": {"method": "r²SCAN+rVV10", "program": "dft", "energy_above_hull_meV_per_atom": 14, "band_gap_eV": 0.63, "magnetic_order": "none"}, "notes_on_the_results": {"notes": ["With 2% less and more volume (steps of 0.02 in ln V), and the shape and atoms relaxed, the pressure changes by +0.62 and −0.54 GPa, which is a bulk modulus of 28.8 GPa. Each 1% of volume changes a by 0.25%, b by 0.29% and c by 0.46%.", "The r²SCAN+rVV10 gap changes by +6 meV when squeezed and by −4 meV when stretched, so dE/d ln V is −0.24 eV and dE/dP is 8.4 meV per GPa.", "The least direct gap changes by +1 meV when squeezed and by +1 meV when stretched, so its dE/d ln V is 0.00 eV and its dE/dP is 0.1 meV per GPa. The two sides differ, so that slope is rough.", "A slope of under 1 eV in the volume is within the method's error, so even its sign is unsure.", "The remaining notes are on the crystal's structure and ground state.", "The crystal lies 14 meV per atom above another structure of this formula, one built by analogy with a form of In₂S₃, in space group I4_1/amd.", "Another structure of this formula, a measured one (COD 2106380) in space group P6_1, lies 10 meV per atom below the crystal.", "At its size, the gap in r²SCAN+rVV10 is typically 20 to 40% too narrow, by our tests, and can be under half the real one."]}, "run_times": {"this_property": ["r²SCAN+rVV10 relaxation in a fixed cell, 8 runs (5 atoms, 243 k-points): from 7 s (1 step) to 13 s (4 steps) on 16 vCPUs (AMD EPYC), summing to 84 s.", "r²SCAN+rVV10 single point with band energies, 3 runs (5 atoms, bands at 59 k-points): from 15 s (144 k-points) to 19 s (160 k-points) on 4 vCPUs (AMD EPYC), summing to 50 s.", "Together these used 26 vCPU-minutes."]}}